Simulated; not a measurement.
{"formula": "Cr3Ge", "space_group": "Pm-3n", "property": "relaxed structure and formation energy", "method": {"name": "r²SCAN", "program": "dft", "known_error": "On magnetic metals in our tests, it missed measured formation enthalpies by 0.08 eV per atom and volumes by 2% on average."}, "notes": ["A learned potential took the relaxation's first steps, and DFT finished it. No distortion of lower symmetry was looked for, except any that an order of spins or orbitals brings, so the crystal may be unstable against one.", "The hull is built from a list of measured and predicted phases of these elements, in the same method. Most of those were relaxed by a learned potential and then loosely by DFT, which in a few left the potential's cell as it was.", "In our tests the cohesive energies of 22 transition metals missed by 0.4 eV per atom on average, and a compound carries its elements' errors in proportion.", "The states at the Fermi level are averaged over about 0.1 eV.", "r²SCAN puts the magnetic metals Cr, Fe and Co too low in energy beside many of their compounds, so one that has been made can seem unstable, most of all where that element is among its competing phases. In our tests, the formation energies of CoSb, Co₂P, Zr₂Co, HfCo₂, FeGe, FeSi and Cr₃Si lay about 0.1 to 0.2 eV per atom above measured ones, but those of Pt's alloys with Cr or Fe (CrPt₃, FePt, FePt₃ and Fe₃Pt) lay about as far below.", "r²SCAN can give a metal moments that are too large, or that the real one lacks, and can choose the wrong order."], "caution": "Some of these results are doubtful; see the notes after them.", "values": {"formation_energy_eV_per_atom": 0.03, "energy_above_hull_meV_per_atom": 37, "cohesive_energy_eV_per_atom": 3.56, "band_gap_eV": 0.0, "states_at_fermi_level_per_eV_per_atom": 0.61, "unenhanced_sommerfeld_coefficient_mJ_per_K2_per_mol_of_atoms": 1.44, "density_g_per_cm3": 7.43, "volume_Å3_per_atom": 12.78, "magnetic_order": "antiferromagnetic", "kind_of_order_is_decided_in_this_method": true, "net_moment_μB_per_formula_unit": 0.0, "dimensions_of_bonding": 3, "is_polar": false, "nearest_neighbours_Å": {"Cr–Cr": 2.34, "Cr–Ge": 2.61}, "neighbours": {"Cr": "10 Cr (2 at 2.34 and 8 at 2.86 Å) and 4 Ge at 2.61 Å", "Ge": "12 Cr at 2.61 Å [icosahedron]"}, "lowest_mixture_of_other_formulas": [{"formula": "Cr5Ge3", "space_group": "I4/mcm", "share_of_atoms": 0.667, "formation_energy_eV_per_atom": -0.012, "structure_is_from": "the Materials Project"}, {"formula": "Cr", "share_of_atoms": 0.333}], "energy_above_that_mixture_meV_per_atom": 37}, "measured": ["Measured: band gap 0 eV (A15, a metal, no gap).", "Measured: density 7.28 g/cm³ (cubic)."], "structure": {"cell": {"a": 4.676}, "sites": [["Cr", "6c", 0.25, 0, 0.5], ["Ge", "2a", 0, 0, 0]], "relaxed_in": "r²SCAN", "before_relaxation": {"source": "a calculated one from the Materials Project", "space_group": "Pm-3n", "cell": {"a": 4.549}, "sites": [["Cr", "6c", 0.25, 0, 0.5], ["Ge", "2a", 0, 0, 0]]}}, "notes_on_the_results": {"notes": ["The formation energy is relative to antiferromagnetic bcc Cr and diamond Ge.", "Another structure of this formula, one built by analogy with a form of Mn₃Ge, in space group Fm-3m, lies 1 meV per atom above the crystal, which counts as a tie, and its volume is about 3% larger.", "The relaxed crystal is itself among the listed phases, one from the Materials Project, and the Materials Project or the COD lists a sample in its space group.", "In its magnetic order, a distortion strains the crystal by up to 0.8% and shifts atoms by up to 0.01 Å, which is averaged out in the structure that is given."]}, "run_times": {"relaxation_and_ground_state": ["r²SCAN single point, 23 runs: from 4 s (8 atoms, 500 k-points, light settings) to 5.1 min (16 atoms, 250 k-points, spin-polarised, light settings) on 4 vCPUs, summing to 31 min.", "r²SCAN single point, 8 runs (16 atoms, spin-polarised, light settings): from 38 s (6×6×6 k-mesh) to 5.5 min (250 k-points) on 16 vCPUs, summing to 15 min.", "r²SCAN relaxation (8 atoms, 500 k-points, 4 steps): 25 s on 4 vCPUs (Intel Xeon).", "r²SCAN relaxation, 3 runs (spin-polarised): from 3.6 min (8 atoms, 500 k-points, 8 steps) to 5.0 min (16 atoms, 180 k-points, 7 steps) on 16 vCPUs (AMD EPYC), summing to 12 min.", "r²SCAN single point with band energies (8 atoms, 864 k-points, bands at 213 k-points, spin-polarised): 54 s on 16 vCPUs (Intel Xeon).", "Together these used 9.6 vCPU-hours."]}}